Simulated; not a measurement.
{"formula": "K2InTiCl6", "space_group": "P-1", "property": "effective masses", "method": {"name": "r²SCAN+U+rVV10 without spin–orbit coupling or phonons, as the bare bands' conductivity masses, averaged over each edge's carriers at 300 K", "program": "The DFT code and BoltzTraP2 26.3.1"}, "notes": ["A carrier's mass is the harmonic mean over directions.", "The distance to the next band is the least at one k-point, among the states within 0.1 eV of the edge.", "A density-of-states mass is that of one band with both spins which would hold as many carriers.", "Spin–orbit coupling on its heavy atoms can change the masses markedly.", "The moments are held in their order, which a real crystal may have lost at 300 K. Another order, even of nearly the same energy, can halve or double a heavy mass.", "Values are capped at 50 mₑ. A heavier mass is only rough, and the interpolation's noise can make it far too light.", "These masses can depend strongly on the U, and with the same U two codes differed by a quarter in one of our tests. Real carriers in such a crystal may hop as small polarons, which are left out.", "Coordinates of k are in the reciprocal axes of the conventional cell.", "The remaining notes are on the crystal's structure and ground state.", "In our tests on five chlorides and bromides, the gap in r²SCAN with a U was up to 1.5 eV too narrow.", "r²SCAN+U+rVV10 can choose the wrong magnetic order, or give one to a crystal that really has none.", "A U can give moments to a compound with one d electron that really has none, as it does the metal SrVO₃, and VO₂, whose ions really pair.", "With a U, an order of the d orbitals can distort a crystal far more than it really does."], "caution": "Some of these results are doubtful; see the notes after them.", "structure": {"cell": {"a": 6.829, "b": 7.043, "c": 7.604, "alpha": 64.99, "beta": 63.79, "gamma": 65}, "sites": [["K", "2i", 0.269, 0.2312, 0.2689], ["In", "1a", 0, 0, 0], ["Ti", "1h", 0.5, 0.5, 0.5], ["Cl", "2i", 0.1707, 0.3722, 0.6582], ["Cl", "2i", 0.2748, 0.8123, 0.6424], ["Cl", "2i", 0.3933, 0.7218, 0.1848]], "relaxed_in": "r²SCAN+U+rVV10 (U = 1.4 eV on Ti)", "starting_structure": "a calculated one from the Alexandria database"}, "values": {"electron_mass_mₑ": 4.0, "electron_masses_by_direction_mₑ": {"at 16° from [11−1]": 2.3, "at 12° from [1−11]": 5.8, "at 10° from [1−1−1]": 7.0}, "electron_density_of_states_mass_mₑ": 3.9, "effective_density_of_conduction_states_at_300_K_per_cm3": 1.9e+20, "conduction_bottom_at": "zone-boundary point k = (0, 0.5, 0)", "distance_to_the_next_conduction_band_of_its_spin_eV": 0.03, "distance_to_the_conduction_bottom_of_the_other_spin_eV": 0.59, "hole_mass_mₑ": 4.2, "hole_masses_by_direction_mₑ": {"at 7° from [1−1−1]": 2.7, "at 6° from [1−11]": 3.1, "at 8° from [11−1]": "over 50"}, "hole_density_of_states_mass_mₑ": 4.4, "effective_density_of_valence_states_at_300_K_per_cm3": 2.3e+20, "valence_top_at": "zone-boundary point k = (0, 0.5, 0.5)", "distance_to_the_next_valence_band_of_its_spin_eV": 0.28, "distance_to_the_valence_top_of_the_other_spin_eV": 0.27}, "ground_state": {"method": "r²SCAN+U+rVV10", "program": "dft", "energy_above_hull_meV_per_atom": 39, "magnetic_order": "ferromagnetic", "kind_of_order_is_decided_in_this_method": false}, "notes_on_the_results": {"notes": ["Holes, whose edge lies at the zone-boundary point k = (0, 0.5, 0.5): 2.68 mₑ at 7° from [1−1−1], 3.13 at 6° from [1−11] and 66 at 8° from [11−1], with a harmonic mean of 4.24. Their density-of-states mass, that of one band with both spins which would hold as many carriers as all their valleys do, is 4.40 mₑ. At the edge's own wavevector, the next band of its spin lies 0.75 eV lower. Among the states within 0.1 eV of the edge, that vertical distance falls to about 0.28 eV. The other spin's edge lies about 0.27 eV lower.", "HSE06 puts the conduction bottom at zone-boundary point k = (0.5, 0, 0), so the electrons' masses may differ from these.", "The remaining notes are on the crystal's structure and ground state.", "The crystal's relaxation moved far from the starting structure.", "The crystal's relaxation began in space group R3 with 10 atoms in the primitive cell, and didn't keep that symmetry.", "The magnetic order is undecided, since the lowest states are too close to rank with confidence.", "The gap depends on the order: in r²SCAN+U+rVV10 and on the same k-points, another state, with opposed spins and no net moment, has a gap that is 0.11 eV wider."], "on_the_method": {"known_error": "We have no test on magnets or on bands as narrow as its electrons' and holes', whose masses depend strongly on the functional and the U, and whose real carriers often hop as small polarons."}}, "run_times": {"this_property": ["r²SCAN+U+rVV10 single point with band energies, 6 runs (10 atoms, 144 k-points, spin-polarised): from 14 s (bands at 1 k-point) to 63 s (bands at 320 k-points) on 16 vCPUs, summing to 4.0 min.", "BoltzTraP2, band interpolation and Boltzmann transport (10 atoms, 5 bands, 643 irreducible k-points): 11 s on 4 vCPUs (AMD EPYC).", "Together these used 64 vCPU-minutes."]}}